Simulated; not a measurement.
{"formula": "NiMn2O4", "space_group": "Fdd2", "property": "orbital make-up of the electronic states", "method": {"name": "r²SCAN+U (U = 2.4 eV on Ni and 1.7 eV on Mn), with Löwdin's projections of the states", "program": "our DFT code", "known_error": "In our tests on eleven compounds of Cr to Ni, VASP's U, which acts on other orbitals than our DFT code's, gave the d states 1 to 9 points more of the valence edge, in one made the lowest empty state another band's, and moved the d states' centre up by up to 0.4 eV and the anion's p down by up to 0.6 in the five where those were compared, while another choice of orbitals often changes a share by 10 to 60% of itself."}, "notes": ["Our DFT code projects the states on free atoms' orbitals, made orthogonal by Löwdin's method, and our own script averages over energy, so counts and shares are approximate.", "A shell's centre is the mean energy of the middle 80% of its filled states, over all its element's atoms, and its marks are the means around their 10% and 90% points. Its count includes its share of the bonds, so a formally empty shell has one too.", "What a shell has below the lowest energy that is counted, as in the 2s bands of N, O and F, is left out, so its count can be short.", "Energies are from the valence-band top, and states are counted down to −12 eV. A shell may have gaps between its marks, so its centre is a mean and needn't be a level. Weight in a distant band can pull a mark far out, and the centre too.", "The U lowers the filled states of the shell that it acts on and raises the empty ones, so these figures depend on its size.", "The shares of the highest filled and the lowest empty state are means over any states that are degenerate with them. Those within 0.3 eV can differ, since a flatter band nearby can outweigh that state.", "The rest of the states lies in shells that aren't named, such as most elements' outer s, or in no orbital, as between the atoms. Most metals' empty p shells aren't projected on, so their neighbours' counts and shares take in part of that weight.", "The remaining notes are on the crystal's structure and ground state.", "In our tests on oxides, the gap in r²SCAN with a U missed measured ones by 0.5 eV on average, and was about as often too wide as too narrow.", "r²SCAN+U can choose the wrong magnetic order, or give one to a crystal that really has none.", "With a U, an order of the d orbitals can distort a crystal far more than it really does."], "caution": "The crystal's structure or ground state is in some doubt; see the notes after the results.", "structure": {"cell": {"a": 8.3, "b": 9.401, "c": 7.722}, "sites": [["Ni", "8a", 0, 0, 0], ["Mn", "16b", 0.1169, 0.127, 0.6083], ["O", "16b", 0.0999, 0.115, 0.3594], ["O", "16b", 0.1152, 0.3798, 0.1059]], "relaxed_in": "r²SCAN+U (U = 2.4 eV on Ni and 1.7 eV on Mn)", "starting_structure": "a calculated one from the Materials Project"}, "values": {"filled_shells": {"Ni 3d": {"electrons_per_atom": 8.1, "centre_eV": -3.76, "lower_mark_eV": -6.1, "upper_mark_eV": -1.6}, "Mn 3d": {"electrons_per_atom": 4.9, "centre_eV": -3.73, "lower_mark_eV": -6.1, "upper_mark_eV": -1.1}, "O 2p": {"electrons_per_atom": 5.1, "centre_eV": -3.8, "lower_mark_eV": -6.1, "upper_mark_eV": -1.4}}, "shares_within_0.3_eV_of_the_valence_band_top_percent": {"O 2p": 53, "Mn 3d": 38, "Ni 3d": 6, "the rest": 4}, "shares_within_0.3_eV_of_the_conduction_band_bottom_percent": {"Mn 3d": 51, "O 2p": 30, "Ni 3d": 9, "the rest": 10}, "shares_of_the_highest_filled_state_percent": {"O 2p": 56, "Mn 3d": 35, "Ni 3d": 7, "the rest": 3}, "shares_of_the_lowest_empty_state_percent": {"Mn 3d": 53, "O 2p": 29, "Ni 3d": 5, "the rest": 13}}, "ground_state": {"method": "r²SCAN+U", "program": "our DFT code", "energy_above_hull_meV_per_atom": 68, "magnetic_order": "antiferromagnetic"}, "notes_on_the_results": {"notes": ["The remaining notes are on the crystal's structure and ground state.", "The crystal's relaxation began in space group I4_1/amd with 14 atoms in the primitive cell, and didn't keep that symmetry.", "The crystal lies 68 meV per atom above another structure of this formula, one built by analogy with a form of NiAl₂O₄, in space group P4_122.", "The electrons with a U may settle in several states, and this is the lowest that a search found in this cell."]}, "run_times": {"this_property": ["Our DFT code, r²SCAN+U single point with density of states (14 atoms, 6×6×6 k-mesh, 12×12×12 k-mesh for the density of states, spin-polarised): 2.5 min on 16 vCPUs (AMD EPYC)."]}}